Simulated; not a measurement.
{"material": "amorphous SiO₂/largely crystalline HfO₂ with an oxide layer of 75% Tm and 25% C", "family": "dipole layers between amorphous silica and largely crystalline hafnia", "design": {"dopant": "Tm", "codopant": "C", "share": 25}, "added_cations_1e14_per_cm2": {"C": 1.81, "Tm": 5.44}, "method": "Learned potentials made this structure. NEP89 quenched the two films, and PET-MAD relaxed them, and then, with every mass set to 25 u, melted the middle of the stack at 5000 K, held it at 3200 K for 4.5 ps, cooled it to 1400 K in 9 ps and then to 100 K, and relaxed it. r²SCAN in our DFT code at 500 eV (PAW, Γ point, dipole correction) then relaxed it for up to 12 steps, towards 0.12 eV/Å. Atoms tagged 0 stayed where the potentials put them, and those tagged 2 moved as one body. The undoped stacks' and crystalline oxides' values were calculated beforehand in our DFT code, with the same PAW files. A threshold shift is the vacuum step of a blank, which is the same stack with a layer of HfO₂, less this stack's. The learned potential is poor for open 4f shells, so it melted Lu in place of Tm, and only the DFT relaxation tells the two apart. There Tm is trivalent, with its 4f electrons held in the core, so their levels are left out of the gap. In trials with C alone, no chain of bonds joined the silica to the hafnia in 12 of 16 cells. The shift of such a cell is that of two separate faces with the oxide between them, and not of a bonded gate stack. About half of the carbon was free CO₂.", "check_against_measurements": "This method missed its check: for six elements, differences between mean shifts were 0.32 V off, where 0.25 was allowed and predicting no change gives 0.44. That supports a large change's direction, and not its size. The other quantities are unchecked. No measured shift was compared for C. No measured shift was compared for Tm.", "limits": "There is no silicon channel, gate metal or fixed charge, and the layer was put at the interface by hand. The potentials have no explicit long-range electrostatics. PET-MAD's energies favour large dipoles more than r²SCAN's do, so it probably exaggerates differences between layers. The slab's free faces can set its gap. The melt's height is fixed by an assumed volume for each oxide, which the added thickness mostly repeats.", "note": "This is one small glass. Its step scatters from glass to glass by 0.6 to 1.2 V, depending on the layer, so only the mean of many is a prediction. A state's shares are as our DFT code divides it among the atoms, and another division would give other shares.", "caution": "Some of these results are doubtful; see the notes after them.", "zero_of_the_shifts": "The blank only adds HfO₂ to HfO₂, which should shift nothing, yet its vacuum step lies 0.26 ± 0.05 V from that of the stack with no layer, for an unknown cause. So the zero of these shifts is unsure by about that much, and those from the blank were mostly more negative than the measured ones.", "threshold_shift_of_all_cells_V": {"mean": -0.318, "standard_error": 0.092, "cells": 124, "mean_from_the_stack_with_no_layer": -0.047}, "r2SCAN": {"vacuum_step_hafnia_less_silica_eV": -0.908, "slab_gap_eV": 4.434, "highest_filled_state_shares": {"O": 0.95, "Si": 0.01, "Hf": 0.02, "Tm": 0.02, "C": 0.0}, "lowest_empty_state_shares": {"O": 0.39, "Si": 0.0, "Hf": 0.61, "Tm": 0.0, "C": 0.0}, "threshold_shift_V": -0.593, "largest_force_left_eV_per_angstrom": 0.578, "dopants": {"C": {"effective_coordination_number": 1.99, "oxygen_bond_angstrom": 1.161, "share_of_its_oxygens_on_Si": 0.0, "share_of_its_oxygens_on_Hf": 0.0}, "Tm": {"effective_coordination_number": 5.26, "oxygen_bond_angstrom": 2.204, "share_of_its_oxygens_on_Si": 0.4, "share_of_its_oxygens_on_Hf": 0.6}}, "Si_O_Si_bridges": 43, "oxygens_on_one_Si": 10, "O_O_bonds": 0}, "structure_from_the_learned_potentials": {"cell_angstrom": [10.5, 10.5, 29.0], "elements": "O Si O O O O Si O O O Si O O O Si O O Si O Si O Si O O O Si O Si Si O Si Si O O O O Si O O O O O Si O O O O O Si Si Si Si O O O O O O O O Si O O Si Si Si O O Si O Si O O Hf O Hf Hf Hf Hf O Hf O Hf Hf O O Hf O Hf O Hf O Hf O O Hf O O O Hf O Hf O O O O O O O O O O Hf O O O O O O O O O O O Hf Hf Hf O Hf O O Hf O O O O Hf O Hf O Hf O O O O O Tm O O C Tm Tm O O O O Tm Tm Tm O O O C O O", "tags": "010100001001101001000101011101000010001111011110110101011011111010010011112211221221121212112222111112212221122121222111122212211112121112222121111111111111111111111", "positions_angstrom": [[2.121, 7.28, 5.076], [6.544, 8.644, 9.791], [10.264, 1.556, 7.811], [7.232, 0.885, 15.679], [2.691, 8.242, 7.566], [8.355, 8.876, 6.631], [4.831, 10.38, 5.96], [0.05, 10.174, 5.851], [7.889, 1.999, 10.698], [6.27, 8.581, 8.199], [0.687, 0.964, 6.588], [1.649, 0.658, 13.947], [1.486, 2.509, 9.73], [10.127, 7.461, 5.448], [0.758, 0.318, 15.262], [0.096, 8.623, 7.863], [5.405, 4.219, 6.226], [6.116, 5.674, 9.895], [1.073, 3.748, 7.416], [0.381, 2.865, 8.571], [3.674, 9.359, 5.382], [0.459, 6.168, 14.995], [3.021, 3.514, 5.553], [7.478, 9.808, 10.509], [0.8, 4.905, 5.092], [8.37, 3.539, 10.434], [2.608, 7.076, 11.987], [3.051, 0.979, 13.158], [0.868, 6.426, 5.66], [5.192, 5.752, 11.194], [1.425, 3.586, 5.841], [3.498, 0.993, 8.183], [4.831, 1.484, 5.486], [4.603, 10.494, 7.553], [5.618, 0.862, 11.33], [6.742, 6.724, 6.469], [9.913, 8.779, 6.401], [4.023, 2.496, 7.785], [3.496, 0.591, 9.734], [1.892, 6.77, 14.732], [7.668, 0.603, 13.022], [7.165, 4.432, 9.842], [6.857, 8.356, 6.713], [8.728, 4.24, 11.872], [0.235, 5.913, 11.644], [9.623, 3.552, 9.38], [6.982, 7.118, 10.086], [1.055, 6.288, 7.279], [1.717, 6.197, 11.02], [10.189, 4.625, 12.461], [1.317, 7.613, 8.169], [7.242, 0.713, 11.422], [0.813, 2.128, 5.438], [0.61, 3.333, 12.162], [2.126, 0.716, 7.33], [6.038, 3.324, 12.916], [3.388, 10.148, 12.161], [6.137, 9.443, 5.717], [10.271, 4.976, 14.044], [1.516, 7.049, 9.648], [4.369, 10.435, 10.908], [2.87, 2.203, 12.055], [6.134, 5.421, 13.89], [5.452, 5.758, 6.84], [8.324, 1.164, 14.514], [3.242, 7.932, 6.048], [4.287, 6.706, 6.233], [5.048, 8.928, 10.567], [4.372, 2.923, 6.242], [5.309, 5.519, 8.446], [1.886, 3.175, 11.182], [2.384, 4.688, 10.823], [5.583, 1.832, 18.522], [7.699, 5.886, 18.498], [2.485, 3.409, 21.902], [4.235, 4.823, 22.388], [4.242, 5.892, 18.323], [9.374, 3.239, 19.721], [4.235, 10.07, 22.402], [5.989, 5.935, 22.108], [6.086, 8.459, 19.752], [9.484, 3.405, 21.906], [0.735, 4.82, 22.388], [2.433, 8.42, 19.785], [7.738, 5.441, 16.462], [2.484, 0.683, 22.106], [9.48, 8.613, 19.744], [4.234, 8.696, 23.874], [0.9, 0.66, 18.412], [7.731, 3.447, 23.861], [4.262, 0.272, 18.299], [5.069, 8.148, 14.235], [9.486, 2.154, 23.49], [2.484, 8.657, 21.918], [4.231, 3.451, 23.859], [0.736, 10.068, 22.402], [0.572, 2.108, 19.761], [7.833, 7.327, 19.97], [0.972, 9.319, 15.868], [0.76, 5.893, 18.453], [0.437, 5.344, 16.424], [7.737, 4.821, 22.392], [0.734, 6.255, 23.919], [7.704, 4.611, 20.228], [4.235, 1.012, 23.918], [5.982, 3.41, 21.904], [5.982, 8.658, 21.918], [9.786, 7.284, 15.024], [4.228, 7.273, 19.828], [0.736, 1.01, 23.92], [0.738, 3.449, 23.859], [9.479, 7.425, 17.922], [2.485, 7.402, 23.498], [4.205, 4.234, 20.247], [7.74, 6.254, 23.922], [9.485, 0.678, 22.111], [5.987, 0.683, 22.108], [0.675, 7.322, 19.937], [7.735, 2.085, 20.04], [7.801, 9.83, 20.228], [0.709, 9.86, 20.232], [9.486, 5.933, 22.104], [9.483, 8.654, 21.917], [4.235, 6.256, 23.918], [6.064, 3.288, 19.807], [7.734, 10.068, 22.404], [5.985, 2.158, 23.489], [9.485, 4.816, 18.419], [2.357, 3.335, 19.802], [7.445, 8.701, 15.856], [9.58, 10.029, 18.089], [2.486, 2.159, 23.488], [4.22, 9.832, 20.184], [2.484, 5.935, 22.103], [0.736, 4.609, 20.221], [2.364, 9.761, 18.291], [9.356, 8.697, 16.273], [7.735, 1.009, 23.924], [9.486, 7.401, 23.498], [0.735, 8.696, 23.874], [5.987, 7.404, 23.499], [5.946, 4.684, 18.371], [7.73, 8.695, 23.875], [6.069, 9.789, 18.299], [4.303, 1.085, 14.112], [0.316, 8.978, 11.169], [5.604, 10.155, 14.989], [0.917, 1.348, 16.49], [2.825, 1.728, 18.717], [6.096, 4.367, 13.379], [2.899, 8.076, 16.037], [6.276, 6.926, 15.784], [4.171, 9.891, 16.472], [8.841, 2.658, 14.559], [4.305, 6.42, 16.432], [9.058, 2.394, 17.834], [7.635, 0.785, 18.334], [9.236, 3.91, 16.241], [4.522, 7.424, 12.285], [2.353, 7.21, 18.002], [10.24, 0.706, 11.397], [2.487, 4.695, 18.329], [0.031, 10.09, 11.279], [6.143, 7.175, 18.066], [9.621, 0.12, 14.873]]}, "structure_after_r2SCAN": {"cell_angstrom": [10.5, 10.5, 29.0], "elements": "O Si O O O O Si O O O Si O O O Si O O Si O Si O Si O O O Si O Si Si O Si Si O O O O Si O O O O O Si O O O O O Si Si Si Si O O O O O O O O Si O O Si Si Si O O Si O Si O O Hf O Hf Hf Hf Hf O Hf O Hf Hf O O Hf O Hf O Hf O Hf O O Hf O O O Hf O Hf O O O O O O O O O O Hf O O O O O O O O O O O Hf Hf Hf O Hf O O Hf O O O O Hf O Hf O Hf O O O O O Tm O O C Tm Tm O O O O Tm Tm Tm O O O C O O", "tags": "010100001001101001000101011101000010001111011110110101011011111010010011112211221221121212112222111112212221122121222111122212211112121112222121111111111111111111111", "positions_angstrom": [[2.121, 7.28, 5.076], [6.506, 8.596, 9.787], [10.264, 1.556, 7.811], [7.182, 0.935, 15.553], [2.691, 8.242, 7.566], [8.355, 8.876, 6.631], [4.831, 10.38, 5.96], [0.05, 10.174, 5.851], [7.909, 1.938, 10.575], [6.27, 8.581, 8.199], [0.687, 0.964, 6.588], [1.592, 0.672, 13.709], [1.492, 2.475, 9.689], [10.127, 7.461, 5.448], [0.65, 0.309, 14.976], [0.096, 8.623, 7.863], [5.405, 4.219, 6.226], [6.104, 5.576, 9.87], [1.073, 3.748, 7.416], [0.381, 2.865, 8.571], [3.674, 9.359, 5.382], [0.282, 6.223, 14.707], [3.021, 3.514, 5.553], [7.462, 9.741, 10.471], [0.8, 4.905, 5.092], [8.347, 3.488, 10.332], [2.645, 7.065, 11.867], [3.042, 1.034, 13.05], [0.868, 6.426, 5.66], [5.156, 5.511, 11.133], [1.425, 3.586, 5.841], [3.498, 0.993, 8.183], [4.831, 1.484, 5.486], [4.603, 10.494, 7.553], [5.595, 0.863, 11.123], [6.742, 6.724, 6.469], [9.913, 8.779, 6.401], [4.023, 2.496, 7.785], [3.417, 0.533, 9.702], [1.715, 6.758, 14.37], [7.522, 0.58, 12.9], [7.166, 4.369, 9.691], [6.857, 8.356, 6.713], [8.653, 4.216, 11.753], [0.202, 5.876, 11.603], [9.634, 3.572, 9.34], [6.872, 7.066, 10.151], [1.055, 6.288, 7.279], [1.67, 6.195, 10.981], [10.112, 4.562, 12.34], [1.317, 7.613, 8.169], [7.202, 0.682, 11.294], [0.813, 2.128, 5.438], [0.552, 3.284, 12.058], [2.126, 0.716, 7.33], [5.984, 3.285, 12.802], [3.392, 10.178, 12.113], [6.137, 9.443, 5.717], [10.111, 4.91, 13.917], [1.419, 7.115, 9.665], [4.34, 10.4, 10.843], [2.895, 2.27, 11.967], [5.646, 5.401, 13.697], [5.452, 5.758, 6.84], [8.22, 1.182, 14.326], [3.242, 7.932, 6.048], [4.287, 6.706, 6.233], [5.01, 8.89, 10.528], [4.372, 2.923, 6.242], [5.309, 5.519, 8.446], [1.865, 3.182, 11.115], [2.316, 4.697, 10.728], [5.299, 1.938, 18.176], [7.498, 5.972, 18.177], [2.22, 3.54, 21.524], [3.97, 4.955, 22.01], [3.983, 5.969, 18.018], [9.174, 3.329, 19.406], [3.97, 10.202, 22.023], [5.724, 6.067, 21.729], [5.834, 8.593, 19.35], [9.218, 3.537, 21.528], [0.47, 4.952, 22.01], [2.176, 8.579, 19.403], [7.573, 5.452, 16.131], [2.219, 0.815, 21.727], [9.228, 8.72, 19.384], [3.968, 8.828, 23.495], [0.541, 0.868, 18.112], [7.466, 3.579, 23.482], [3.936, 0.413, 17.935], [4.867, 8.192, 14.097], [9.22, 2.286, 23.112], [2.219, 8.789, 21.54], [3.966, 3.583, 23.48], [0.471, 10.2, 22.023], [0.381, 2.236, 19.587], [7.583, 7.447, 19.618], [0.81, 9.293, 15.533], [0.52, 6.028, 18.146], [0.26, 5.482, 16.165], [7.472, 4.952, 22.013], [0.469, 6.387, 23.54], [7.462, 4.73, 19.875], [3.97, 1.144, 23.54], [5.717, 3.542, 21.526], [5.717, 8.79, 21.54], [9.601, 7.318, 14.651], [3.999, 7.429, 19.445], [0.47, 1.142, 23.541], [0.472, 3.581, 23.48], [9.249, 7.458, 17.586], [2.22, 7.534, 23.119], [3.959, 4.396, 19.861], [7.475, 6.386, 23.543], [9.22, 0.809, 21.732], [5.722, 0.815, 21.729], [0.427, 7.47, 19.6], [7.491, 2.234, 19.581], [7.531, 9.965, 19.824], [0.396, 10.012, 19.875], [9.221, 6.065, 21.725], [9.218, 8.786, 21.538], [3.97, 6.388, 23.539], [5.807, 3.4, 19.428], [7.468, 10.2, 22.025], [5.72, 2.29, 23.11], [9.253, 4.845, 18.065], [2.11, 3.462, 19.447], [7.278, 8.72, 15.486], [9.327, 10.053, 17.702], [2.221, 2.291, 23.109], [3.968, 9.976, 19.8], [2.218, 6.067, 21.724], [0.488, 4.755, 19.866], [2.04, 9.939, 17.974], [9.184, 8.723, 15.927], [7.47, 1.141, 23.545], [9.221, 7.533, 23.119], [0.47, 8.828, 23.495], [5.722, 7.536, 23.121], [5.723, 4.79, 18.005], [7.465, 8.827, 23.496], [5.788, 9.901, 17.859], [4.29, 1.194, 13.995], [0.063, 8.716, 11.866], [5.509, 10.163, 14.884], [0.783, 1.382, 16.146], [2.527, 1.891, 18.324], [5.815, 4.34, 13.2], [2.751, 8.09, 15.644], [6.085, 6.909, 15.527], [3.86, 9.966, 16.144], [8.708, 2.675, 14.295], [4.086, 6.415, 16.117], [9.182, 2.298, 17.584], [7.404, 0.853, 17.942], [9.142, 3.969, 15.945], [4.573, 7.279, 12.186], [2.125, 7.331, 17.664], [10.205, 0.444, 11.294], [2.231, 4.817, 17.982], [-0.109, 9.826, 11.583], [5.947, 7.27, 17.699], [9.511, 0.133, 14.566]]}, "notes_on_the_results": {"known_limit": "Where our DFT code holds a lanthanide's 4f shell in the core, it uses pslibrary's PAW files with an added f projector. That projector was set by agreement with VASP, so a repeat in VASP isn't wholly independent. "}, "run_times": ["melt and quench of 2 cells with the learned potential PET-MAD, 64 runs (165 atoms): 2,733 to 6,020 s each on 4 vCPUs (AMD EPYC).", "r²SCAN relaxation in our DFT code, 126 runs (165 atoms): 150 to 1,183 s each on 16 vCPUs (AMD EPYC, Intel Xeon).", "HSE06 single point in our DFT code, 4 runs (165 atoms): 540 to 1,807 s each on 16 vCPUs (AMD EPYC, Intel Xeon)."]}